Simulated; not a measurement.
{"formula": "Rh2InAl", "space_group": "P4/mmm", "property": "plasma frequency and Fermi velocity", "method": {"name": "r²SCAN", "program": "The DFT code and BoltzTraP2 26.3.1", "known_error": "In our tests on 28 metals, its plasma frequencies missed the measured ones by 13% in the median and were mostly too high, most of all in the magnets Fe and FeSn, at 1.7 and 2.6 times the measured."}, "notes": ["BoltzTraP2 interpolated the bands from 312 irreducible k-points. The sums over the Fermi surface are at 300 K, without spin–orbit coupling. The plasma frequency is Drude's, unscreened. All electrons are taken to have one mean free path λ, which isn't calculated. Correlations that make electrons heavier are left out."], "structure": {"cell": {"a": 3.001, "c": 6.595}, "sites": [["Rh", "2g", 0, 0, 0.2765], ["In", "1c", 0.5, 0.5, 0], ["Al", "1d", 0.5, 0.5, 0.5]], "relaxed_in": "r²SCAN", "starting_structure": "a calculated one from the Alexandria database"}, "values": {"plasma_frequency_eV": 5.39, "rms_fermi_velocity_1e5_m_per_s": 7.39, "resistivity_times_mean_free_path_1e-16_ohm_m2": 13.7, "lowest_plasma_frequency_eV": 5.06, "highest_plasma_frequency_eV": 6.0, "resistivity_times_mean_free_path_along_best_axis_1e-16_ohm_m2": 9.73, "resistivity_times_mean_free_path_along_worst_axis_1e-16_ohm_m2": 17.1}, "ground_state": {"method": "r²SCAN", "program": "dft", "energy_above_hull_meV_per_atom": 25, "magnetic_order": "none"}, "notes_on_the_results": {"notes": ["The plasma frequency is 5.06 eV in the ab plane and 6.00 along c, with a root mean square of 5.39. On their own k-mesh, these sums have 0.30 states per eV and atom at the Fermi level.", "The resistivity times λ is 17.1 × 10⁻¹⁶ Ω m² in the ab plane and 9.73 along c, with a harmonic mean of 13.7."]}, "run_times": {"this_property": ["r²SCAN single point with band energies, 3 runs (4 atoms, 726 k-points): from 7 s (bands at 126 k-points) to 10 s (bands at 320 k-points) on 4 vCPUs (Intel Xeon), summing to 26 s.", "BoltzTraP2, band interpolation and Boltzmann transport, 2 runs (4 atoms, 5 bands): 11 s (126 irreducible k-points) and 12 s (312 irreducible k-points) on 4 vCPUs (AMD EPYC).", "Together these used 3.3 vCPU-minutes."]}}